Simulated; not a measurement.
{"material": "amorphous SiO₂/largely crystalline HfO₂ with an oxide layer of 50% Ce and 50% In", "family": "dipole layers between amorphous silica and largely crystalline hafnia", "design": {"dopant": "Ce", "codopant": "In", "share": 50}, "added_cations_1e14_per_cm2": {"Ce": 3.63, "In": 3.63}, "method": "Learned potentials made this structure. NEP89 quenched the two films, and PET-MAD relaxed them, and then, with every mass set to 25 u, melted the middle of the stack at 5000 K, held it at 3200 K for 4.5 ps, cooled it to 1400 K in 9 ps and then to 100 K, and relaxed it. r²SCAN at 500 eV (PAW, Γ point, dipole correction) then relaxed it for up to 12 steps, towards 0.12 eV/Å. Atoms tagged 0 stayed where the potentials put them, and those tagged 2 moved as one body. The undoped stacks' and crystalline oxides' values were calculated beforehand in the DFT code, with the same PAW files. A threshold shift is the vacuum step of a blank, which is the same stack with a layer of HfO₂, less this stack's.", "check_against_measurements": "This method missed its check: for six elements, differences between mean shifts were 0.32 V off, where 0.25 was allowed and predicting no change gives 0.44. That supports a large change's direction, and not its size. The other quantities are unchecked. No measured shift was compared for Ce. No measured shift was compared for In.", "limits": "There is no silicon channel, gate metal or fixed charge, and the layer was put at the interface by hand. The potentials have no explicit long-range electrostatics. PET-MAD's energies favour large dipoles more than r²SCAN's do, so it probably exaggerates differences between layers. The slab's free faces can set its gap. The melt's height is fixed by an assumed volume for each oxide, which the added thickness mostly repeats.", "note": "This is one small glass. Its step scatters from glass to glass by 0.6 to 1.2 V, depending on the layer, so only the mean of many is a prediction. A state's shares are as the DFT code divides it among the atoms, and another division would give other shares.", "zero_of_the_shifts": "The blank only adds HfO₂ to HfO₂, which should shift nothing, yet its vacuum step lies 0.26 ± 0.05 V from that of the stack with no layer, for an unknown cause. So the zero of these shifts is unsure by about that much, and those from the blank were mostly more negative than the measured ones.", "threshold_shift_of_all_cells_V": {"mean": -0.339, "standard_error": 0.061, "cells": 121, "mean_from_the_stack_with_no_layer": -0.083}, "r2SCAN": {"vacuum_step_hafnia_less_silica_eV": -1.436, "slab_gap_eV": 1.45, "highest_filled_state_shares": {"O": 0.94, "Si": 0.0, "Hf": 0.04, "In": 0.01, "Ce": 0.01}, "lowest_empty_state_shares": {"O": 0.04, "Si": 0.0, "Hf": 0.0, "In": 0.0, "Ce": 0.96}, "threshold_shift_V": -0.057, "largest_force_left_eV_per_angstrom": 0.17, "dopants": {"Ce": {"effective_coordination_number": 5.14, "oxygen_bond_angstrom": 2.241, "share_of_its_oxygens_on_Si": 0.28, "share_of_its_oxygens_on_Hf": 0.56}, "In": {"effective_coordination_number": 4.78, "oxygen_bond_angstrom": 2.129, "share_of_its_oxygens_on_Si": 0.25, "share_of_its_oxygens_on_Hf": 0.62}}, "Si_O_Si_bridges": 42, "oxygens_on_one_Si": 13, "O_O_bonds": 0}, "HSE06_on_that_structure": {"vacuum_step_hafnia_less_silica_eV": -1.559, "slab_gap_eV": 2.947}, "structure_from_the_learned_potentials": {"cell_angstrom": [10.5, 10.5, 29.0], "elements": "O Si Si O O Si Si O O Si O O Si O O O O O Si O O O O O O O O O Si O O Si O O O Si Si O O O Si O O O Si O O Si O O Si Si Si O Si O O O O Si O O Si Si Si O Si Si O O O O Hf Hf O Hf Hf O O O Hf Hf O O O O O O O O O O Hf O O O Hf Hf Hf O O O O O O Hf O Hf O O O O O O O O O Hf Hf Hf O O O Hf O O O Hf O O Hf Hf Hf O O Hf O O Hf O O Hf O Hf O In Ce Ce O O O In O In O O O O O O In O Ce O Ce O", "tags": "1000101111101001001100001010101011101111000010000101110001101010001001101211121122121222121222211212211122211212112222212111111212112122221111221111111111111111111111", "positions_angstrom": [[0.969, 8.447, 9.931], [2.773, 7.508, 6.124], [5.548, 6.995, 6.928], [3.584, 1.217, 7.869], [2.439, 1.033, 10.219], [3.217, 6.475, 8.634], [0.008, 4.218, 10.272], [6.525, 4.302, 15.965], [4.772, 2.248, 9.915], [4.678, 9.124, 11.04], [8.298, 2.439, 9.295], [2.497, 7.604, 7.724], [6.515, 4.908, 17.466], [8.548, 8.969, 5.966], [0.393, 4.509, 6.703], [10.303, 2.418, 19.627], [6.854, 7.806, 7.44], [10.115, 5.268, 9.066], [3.836, 1.001, 9.423], [9.236, 6.748, 13.435], [9.142, 8.653, 8.536], [6.147, 5.694, 6.166], [2.276, 0.732, 5.737], [8.913, 0.657, 7.503], [0.558, 2.824, 9.628], [10.33, 0.14, 5.359], [3.194, 8.979, 11.674], [8.212, 4.478, 7.41], [1.61, 8.614, 11.418], [4.796, 1.503, 5.587], [1.327, 2.535, 14.756], [2.027, 4.667, 6.656], [2.976, 6.778, 10.215], [0.901, 9.884, 12.116], [7.588, 1.681, 11.738], [0.05, 9.358, 8.957], [5.361, 3.742, 9.637], [4.485, 10.015, 9.676], [5.813, 9.998, 11.848], [5.242, 7.558, 11.067], [6.69, 4.342, 6.867], [7.545, 0.778, 5.243], [4.416, 7.71, 5.972], [2.776, 3.269, 6.247], [7.29, 0.105, 11.358], [5.593, 3.934, 8.009], [2.401, 5.958, 5.688], [9.656, 5.201, 7.518], [9.346, 6.672, 6.907], [1.104, 6.011, 14.445], [8.824, 0.057, 5.971], [0.889, 1.452, 10.475], [0.288, 7.235, 13.708], [0.28, 8.626, 14.573], [1.202, 10.078, 6.064], [2.55, 5.073, 8.145], [4.798, 6.534, 8.288], [1.09, 4.757, 11.344], [4.461, 4.872, 10.345], [6.364, 1.635, 6.0], [6.7, 3.937, 10.498], [6.475, 1.238, 7.582], [7.934, 2.97, 10.794], [3.366, 1.736, 6.354], [7.773, 1.135, 8.565], [0.888, 9.844, 7.654], [4.2, 6.242, 11.204], [8.456, 7.984, 7.232], [6.737, 3.186, 5.755], [3.92, 5.872, 12.742], [7.37, 0.061, 9.73], [1.851, 8.677, 5.471], [4.372, 3.279, 19.546], [4.502, 2.37, 23.331], [4.958, 7.97, 18.13], [8.155, 2.757, 19.715], [0.889, 8.259, 19.645], [2.75, 1.222, 23.756], [5.255, 4.957, 18.578], [7.821, 8.89, 15.268], [2.748, 10.288, 22.228], [6.254, 10.286, 22.226], [2.92, 7.7, 19.572], [4.501, 3.623, 21.75], [1.165, 1.809, 17.382], [6.253, 8.914, 23.696], [9.752, 8.912, 23.708], [8.012, 8.875, 21.745], [3.554, 3.841, 14.631], [2.749, 6.474, 23.757], [6.142, 9.955, 20.121], [4.501, 0.899, 21.941], [9.749, 5.033, 22.232], [8.001, 6.151, 21.937], [6.252, 1.221, 23.754], [7.285, 6.364, 17.54], [1.091, 4.102, 19.34], [4.501, 7.621, 23.328], [5.056, 5.206, 14.441], [0.993, 8.875, 21.745], [8.004, 3.625, 21.748], [9.309, 7.795, 19.419], [6.574, 6.82, 14.46], [3.686, 10.38, 17.892], [1.0, 0.902, 21.939], [2.748, 5.034, 22.235], [4.5, 6.148, 21.942], [1.086, 0.914, 19.203], [2.955, 4.918, 20.03], [6.253, 3.663, 23.703], [4.901, 9.028, 15.519], [8.003, 0.902, 21.936], [0.827, 1.959, 12.058], [7.572, 9.007, 17.714], [1.0, 3.624, 21.752], [2.747, 8.914, 23.696], [6.251, 6.473, 23.755], [8.003, 2.369, 23.33], [6.251, 5.035, 22.232], [8.052, 9.629, 19.515], [4.502, 8.873, 21.745], [9.191, 3.881, 11.228], [9.681, 4.835, 20.12], [4.281, 9.289, 19.494], [8.18, 0.999, 18.839], [10.337, 4.354, 17.534], [2.474, 2.421, 19.589], [8.003, 7.621, 23.328], [2.495, 0.176, 15.193], [9.747, 3.661, 23.706], [3.202, 9.252, 16.373], [6.257, 7.889, 16.384], [0.998, 7.622, 23.329], [0.844, 6.309, 18.844], [9.748, 6.469, 23.757], [9.751, 10.283, 22.23], [9.751, 1.218, 23.757], [0.999, 6.15, 21.941], [3.608, 6.295, 18.165], [4.865, 6.205, 16.325], [7.765, 4.149, 18.312], [9.175, 5.992, 18.459], [2.751, 3.664, 23.707], [1.0, 2.368, 23.334], [1.128, 7.371, 12.329], [10.106, 2.674, 16.206], [1.603, 4.056, 13.265], [0.751, 0.452, 13.858], [2.49, 4.572, 17.478], [10.027, 10.152, 20.156], [10.402, 0.285, 9.841], [7.664, 8.192, 13.347], [9.773, 6.982, 16.713], [1.048, 5.877, 16.516], [6.418, 4.415, 13.304], [9.725, 3.972, 14.652], [6.187, 2.688, 20.043], [9.75, 0.704, 15.537], [2.495, 7.391, 16.781], [0.851, 9.508, 18.054], [8.067, 5.011, 14.277], [2.503, 10.174, 20.173], [9.511, 9.185, 16.486], [8.326, 9.634, 12.121], [3.088, 2.371, 16.341], [4.564, 2.539, 17.67]]}, "structure_after_r2SCAN": {"cell_angstrom": [10.5, 10.5, 29.0], "elements": "O Si Si O O Si Si O O Si O O Si O O O O O Si O O O O O O O O O Si O O Si O O O Si Si O O O Si O O O Si O O Si O O Si Si Si O Si O O O O Si O O Si Si Si O Si Si O O O O Hf Hf O Hf Hf O O O Hf Hf O O O O O O O O O O Hf O O O Hf Hf Hf O O O O O O Hf O Hf O O O O O O O O O Hf Hf Hf O O O Hf O O O Hf O O Hf Hf Hf O O Hf O O Hf O O Hf O Hf O In Ce Ce O O O In O In O O O O O O In O Ce O Ce O", "tags": "1000101111101001001100001010101011101111000010000101110001101010001001101211121122121222121222211212211122211212112222212111111212112122221111221111111111111111111111", "positions_angstrom": [[1.005, 8.47, 9.893], [2.773, 7.508, 6.124], [5.548, 6.995, 6.928], [3.584, 1.217, 7.869], [2.402, 1.074, 10.211], [3.217, 6.475, 8.634], [0.035, 4.193, 10.206], [6.23, 4.373, 15.812], [4.763, 2.267, 9.927], [4.641, 9.119, 11.061], [8.305, 2.438, 9.287], [2.497, 7.604, 7.724], [5.838, 5.145, 17.227], [8.548, 8.969, 5.966], [0.393, 4.509, 6.703], [9.725, 2.557, 19.412], [6.854, 7.806, 7.44], [10.115, 5.268, 9.066], [3.811, 1.032, 9.432], [8.84, 6.751, 13.118], [9.142, 8.653, 8.536], [6.147, 5.694, 6.166], [2.276, 0.732, 5.737], [8.913, 0.657, 7.503], [0.536, 2.808, 9.514], [10.33, 0.14, 5.359], [3.17, 8.907, 11.696], [8.212, 4.478, 7.41], [1.575, 8.618, 11.407], [4.796, 1.503, 5.587], [0.849, 2.461, 14.647], [2.027, 4.667, 6.656], [2.972, 6.795, 10.197], [0.952, 9.947, 12.056], [7.586, 1.717, 11.732], [0.05, 9.358, 8.957], [5.36, 3.759, 9.64], [4.45, 10.047, 9.73], [5.838, 9.944, 11.868], [5.247, 7.557, 11.11], [6.69, 4.342, 6.867], [7.545, 0.778, 5.243], [4.416, 7.71, 5.972], [2.776, 3.269, 6.247], [7.303, 0.137, 11.362], [5.593, 3.934, 8.009], [2.401, 5.958, 5.688], [9.656, 5.201, 7.518], [9.346, 6.672, 6.907], [0.619, 5.998, 14.242], [8.824, 0.057, 5.971], [0.835, 1.455, 10.4], [-0.128, 7.247, 13.481], [-0.207, 8.622, 14.368], [1.202, 10.078, 6.064], [2.55, 5.073, 8.145], [4.798, 6.534, 8.288], [1.152, 4.715, 11.24], [4.473, 4.892, 10.36], [6.364, 1.635, 6.0], [6.727, 3.967, 10.462], [6.475, 1.238, 7.582], [7.947, 2.995, 10.77], [3.366, 1.736, 6.354], [7.773, 1.135, 8.565], [0.888, 9.844, 7.654], [4.154, 6.248, 11.206], [8.456, 7.984, 7.232], [6.737, 3.186, 5.755], [3.743, 5.956, 12.712], [7.352, 0.076, 9.738], [1.851, 8.677, 5.471], [3.843, 3.368, 19.306], [3.952, 2.587, 23.02], [4.328, 8.087, 17.811], [7.56, 2.892, 19.441], [0.323, 8.362, 19.369], [2.2, 1.439, 23.444], [4.709, 5.103, 18.538], [7.302, 8.946, 14.989], [2.198, 10.504, 21.917], [5.704, 10.503, 21.915], [2.358, 7.85, 19.334], [3.951, 3.84, 21.438], [0.566, 1.823, 17.171], [5.703, 9.13, 23.385], [9.202, 9.129, 23.396], [7.462, 9.092, 21.433], [3.094, 3.787, 14.469], [2.199, 6.691, 23.445], [5.586, 10.106, 19.803], [3.951, 1.115, 21.629], [9.199, 5.249, 21.921], [7.451, 6.368, 21.625], [5.702, 1.438, 23.443], [6.695, 6.565, 17.409], [0.522, 4.216, 19.102], [3.951, 7.838, 23.017], [4.712, 5.069, 14.309], [0.443, 9.092, 21.433], [7.454, 3.842, 21.436], [8.751, 7.976, 18.987], [6.182, 6.778, 14.32], [3.178, 10.524, 17.538], [0.45, 1.119, 21.628], [2.198, 5.251, 21.923], [3.95, 6.365, 21.63], [0.502, 1.041, 18.998], [2.373, 5.079, 19.77], [5.703, 3.88, 23.391], [4.316, 8.926, 15.197], [7.453, 1.118, 21.625], [0.593, 1.972, 11.947], [6.968, 9.187, 17.397], [0.45, 3.84, 21.441], [2.197, 9.131, 23.385], [5.701, 6.69, 23.444], [7.453, 2.585, 23.018], [5.701, 5.252, 21.92], [7.478, 9.805, 19.189], [3.952, 9.09, 21.433], [9.224, 3.889, 11.193], [9.152, 5.03, 19.851], [3.733, 9.437, 19.183], [7.641, 1.154, 18.492], [9.734, 4.392, 17.303], [1.926, 2.548, 19.309], [7.453, 7.838, 23.016], [1.908, 0.118, 14.994], [9.197, 3.878, 23.395], [2.67, 9.211, 16.142], [5.774, 7.992, 16.124], [0.448, 7.839, 23.018], [0.298, 6.435, 18.53], [9.198, 6.686, 23.445], [9.201, 10.5, 21.918], [9.201, 1.434, 23.446], [0.449, 6.366, 21.629], [3.013, 6.348, 18.035], [4.519, 6.013, 16.303], [7.129, 4.369, 18.18], [8.572, 6.071, 18.173], [2.201, 3.88, 23.396], [0.45, 2.585, 23.023], [0.885, 7.412, 12.228], [9.52, 2.671, 16.027], [1.152, 4.002, 13.226], [0.17, 0.437, 13.666], [1.911, 4.607, 17.292], [9.473, 10.291, 19.834], [10.351, 0.276, 9.814], [7.232, 8.165, 13.09], [9.147, 6.924, 16.346], [0.498, 5.888, 16.301], [6.064, 4.305, 13.182], [9.312, 3.917, 14.392], [5.618, 2.672, 19.801], [9.19, 0.692, 15.342], [2.024, 7.326, 16.49], [0.375, 9.531, 17.747], [7.68, 5.067, 14.182], [1.989, 10.352, 19.864], [8.988, 9.163, 16.271], [8.325, 9.69, 12.168], [2.567, 2.258, 16.206], [4.093, 2.732, 17.402]]}, "run_times": ["melt and quench of 2 cells with the learned potential PET-MAD, 64 runs (166 atoms): 2,064 to 6,425 s each on 4 vCPUs (AMD EPYC, Intel Xeon).", "r²SCAN relaxation, 127 runs (166 atoms): 439 to 4,465 s each on 16 vCPUs (AMD EPYC, Intel Xeon).", "HSE06 single point, 4 runs (166 atoms): 802 to 1,595 s each on 16 vCPUs (AMD EPYC, Intel Xeon).", "r²SCAN relaxation, with no result as it passed its time limit: 21,604 s on 16 vCPUs (AMD EPYC)."]}